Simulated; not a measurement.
{"formula": "Cs3NpO2Cl4", "space_group": "C2/c", "property": "magnetic ordering temperature, exchange couplings and magnons", "method": {"name": "r²SCAN+U (U = 1 eV on Np) fit to collinear orders' energies, with a classical Monte Carlo", "program": "The DFT code and UppASD 6.0.2", "known_error": "Our tests had too few crystals with such spins to give its error."}, "notes": ["These values belong to the calculated collinear order, which may well not be the real one, and another order would have others.", "The couplings are from the energies of collinear orders, with the relaxed crystal held. 12 runs were made, in cells of up to 40 atoms. The k-meshes have 12 to 24 points.", "The remaining notes are on the crystal's structure and ground state.", "The ground state's moments on neptunium are the spins alone, without the orbital moments that spin–orbit coupling brings. The real moments on neptunium, and their order, may be quite different, or they may vanish.", "With spin–orbit coupling a gap in r²SCAN+U is usually too narrow, so it needn't be nearer the real one than the gap without.", "r²SCAN+U can choose the wrong magnetic order, or give one to a crystal that really has none."], "caution": "The crystal's structure or ground state is in some doubt; see the notes after the results.", "values": {"curie_temperature_K": null}, "structure": {"cell": {"a": 15.743, "b": 7.305, "c": 12.835, "beta": 117.74}, "sites": [["Cs", "4e", 0, 0.0799, 0.25], ["Cs", "8f", 0.1521, 0.3126, 0.6286], ["Np", "4c", 0.25, 0.25, 0], ["O", "8f", 0.198, 0.1105, 0.8671], ["Cl", "8f", 0.0956, 0.1798, 0.0443], ["Cl", "8f", 0.1559, 0.4444, 0.367]], "relaxed_in": "r²SCAN+U (U = 1 eV on Np)", "starting_structure": "a measured one from the Crystallography Open Database"}, "ground_state": {"method": "r²SCAN+U", "program": "dft", "energy_above_hull_meV_per_atom": 0, "magnetic_order": "ferromagnetic", "kind_of_order_is_decided_in_this_method": false}, "notes_on_the_results": {"notes": ["Because of the f moments of Np, none of the figures below is given as a value.", "They are fitted to E = −Σ J e·e over pairs of unit vectors, so a positive J favours parallel spins. There are 5 couplings, out to 8.7 Å, which take in those of longer bonds. Of the couplings, 2 are too small to tell from none, and taken as none. The fit misses the energies by 0.00 meV per spin, where those energies span 0.02 meV per spin. The spins are Np 2.0 μB, by the orders' net moments. Spin–orbit coupling is left out, and the functional describes the f moments of Np badly, so what follows may be far from the truth.", "No coupling reaches 0.01 meV, so its spins are as good as free, and there are no values.", "The remaining notes are on the crystal's structure and ground state.", "The magnetic order is undecided, since the lowest states are too close to rank with confidence. The spins lie 7.3 Å or more apart and hardly couple, so they would be paramagnetic at all but the lowest temperatures."]}, "run_times": {"this_property": ["r²SCAN+U single point, 12 runs (spin-polarised): from 28 s (20 atoms, 24 k-points) to 1.7 min (40 atoms, 12 k-points) on 16 vCPUs (AMD EPYC), summing to 14 min."]}}